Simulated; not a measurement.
{"step": "MoHCp(CO)3* → MoHCp(CO)2* + CO*", "covered_by": "CO*, 16 in the cell, or 9.1 a nm²", "abbreviations": {"Cp": "cyclopentadienyl, C5H5"}, "face": "Mo(110)", "about": "Part of a network of reactions for the thermal atomic layer deposition of Mo on itself. The slab was cut from the crystal at rev-vdW-DF2's lattice (a = 3.149 Å), and is 6.7 Å thick, with its lowest 50% of atoms held. In rev-vdW-DF2's tests of this slab with Cl, CO and an adatom, a finer k-mesh than the energies' moved an energy of adsorption by up to 0.03 eV (1.5%), a wider cell (where the site was the same) by 0.02 eV (0.8%), and more held layers by 0.02 eV (0.9%), where the percentages are of those energies' mean size. ", "method": "Plane-wave PAW DFT in our DFT code. rev-vdW-DF2 made the structures and vibrations, from starts that learned potentials proposed, and r²SCAN+rVV10, optB88-vdW and RPBE are single points on those structures. optB88-vdW is close kin to rev-vdW-DF2, so their agreement shows little. RPBE has no dispersion, so it binds large fragments too weakly, to the slab and to each other. A star marks what is adsorbed. Energies are electronic, with no zero-point energy unless they say so. PET-MAD ran with D3 dispersion. The slab is Mo100, with its lowest 50 atoms held, in a cell of 1.75 nm² by 25 Å, with a dipole correction. Its k-mesh is 2×2 shifted for structures and 3×3 for energies, which are extrapolated from a Gaussian smearing of 0.2 eV. Each energy had a search for lower electronic states. rev-vdW-DF2's also tested for a magnet, and the other methods have spin only where it found one. In a bond or a structure the slab's atoms are marked (s) and the layer's (l), and z is from the slab's highest atom under the layer alone. Atoms count as bonded within 1.22 times the sum of their covalent radii plus 0.1 Å, and hollows of different stacking aren't told apart. Wavenumbers are with the slab held still, so by the reduced mass the stretch of a bond to one of its atoms is too low, by up to about half where that atom is much the lighter. The layer is held still too, so the stretch of a heavy atom's bond to one of its light atoms can be several times too low. The layer's copies are spectators, and whatever the equation names is added to them. Every structure has that same count, which stay whole on the slab but are arranged anew, and its energy is taken against the layer alone, as its own search arranged it, which needn't be the lowest way. What is added can squeeze the spectators into the rest of a small cell, which can cost more than on a wide face at this coverage. Only a metal atom that is added, bare or in a complex, may bond to spectators, and not if one of its ligands is their like. Any other bond to one counts as another species, and so as another step. Whether such a layer would form, or last at a process's temperature, isn't tested here. Each reactant and product is at its lowest found, in a cell of its own with the whole layer. But MoHCp(CO)3* was sought by landing the free molecule, so a lower form may lie behind a barrier. A path may pass through such a form, and the values still count from the given one.", "the_layer_alone_in_rev-vdW-DF2": {"copies_by_their_bonds": {"C to 1 Mo": 5, "C to 3 Mo": 4, "C to 2 Mo": 3, "C to 2 Mo; O to 1 Mo": 2, "C to 3 Mo; O to 1 Mo": 1, "C to 4 Mo; O to 2 Mo": 1}}, "search": "The learned potential PET-MAD began 18 scans and 40 guesses with the bonds half made, tried tops in 80 further arrangements of the spectators, and refined the lowest. DFT tried 1 of its lowest paths, and a lower one may exist. Moves between sites, of the spectators too, are taken to be faster than the step.", "known_errors": ["Against 15 barriers of small molecules on Ru, Rh, Ir and NiAl, derived from measurements (three are those of functionals that match molecular beams, one of them RPBE), the mean absolute error was 0.41 eV (46% of the mean size) in rev-vdW-DF2, 0.50 (55%) in r²SCAN+rVV10, 0.35 (39%) in optB88-vdW and 0.16 (18%) in RPBE. On average rev-vdW-DF2 put the 7 from the gas 0.56 eV (77%) too low, the 5 splittings on the surface 0.29 eV (31%) too low and the 3 recombinations 0.28 eV (22%) too high. In rev-vdW-DF2, 29 differences between them of over 0.2 eV (0.87 on average) were 58% off, and 86% had the right sign. So rev-vdW-DF2 missed our pass mark (0.2 eV and 25%, with differences under 50% off and 85% right in sign). RPBE met it. Trends between faces are barely tested. No measured case had a halogen, a precursor or a large ligand, or was on Mo or a silicide.", "In all 26 whole reactions that were checked against tabulated enthalpies (of metal halides, carbonyls and RuO₄), all four methods put the way from the gaseous precursor to the film too far uphill, by a mean 1.6 to 1.9 eV a molecule (47% to 57% of the mean size). Their spread doesn't show this error, and how it's shared among the steps is unknown.", "That check is of clean faces. Among spectators only two values were checked, water's binding among O on Ru and CO's barrier to burning among O on Rh (with 0.44 of a layer, against the measured 0.5), and the mean absolute error was 0.18 eV (20% of the mean size) in rev-vdW-DF2, 0.33 (37%) in r²SCAN+rVV10, 0.18 (21%) in optB88-vdW and 0.27 (30%) in RPBE. These are too few for a pass.", "A lower arrangement may exist. A fragment that is no step's reactant has seldom had such a start.", "Of 161 random states and tops on covered faces, a search twice as long from another seed found one lower by over 0.1 eV for 29 (18%), by 1.12 eV at most, and only a higher one for 25. It found one for 1 of the 2 that had none.", "In 14 random cases with no spin in the narrower cells, VASP's r²SCAN+rVV10 gave the saddles' heights over their two ends within 0.008 eV of this program's on average (1.0% of their mean size), and 0.04 eV at worst."], "outcome": "The top is a saddle that was converged on DFT's forces, with a negative curvature along its mode. DFT relaxations from its two sides gave the structures before and after it. Those could stop at 0.05 eV/Å, so either may be a shelf and no true minimum.", "top_above_the_reactants_eV": {"covered": {"rev-vdW-DF2": 0.11, "r²SCAN+rVV10": 0.06, "optB88-vdW": 0.13, "RPBE": 0.2, "range": "0.14 eV, 112% of their mean size (0.07 eV without RPBE)"}, "clean": {"rev-vdW-DF2": 0.03, "r²SCAN+rVV10": 0.01, "optB88-vdW": 0.02, "RPBE": 0.01}}, "top_above_the_free_molecule_eV": {"covered": {"rev-vdW-DF2": -4.03, "r²SCAN+rVV10": -4.53, "optB88-vdW": -3.85, "RPBE": -0.39, "range": "4.14 eV, 129% of their mean size (0.68 eV without RPBE)", "signs": "agree"}, "clean": {"rev-vdW-DF2": -5.45, "r²SCAN+rVV10": -5.97, "optB88-vdW": -5.22, "RPBE": -2.88}}, "rise_of_the_top_from_the_clean_face_eV": {"rev-vdW-DF2": 1.42, "r²SCAN+rVV10": 1.44, "optB88-vdW": 1.37, "RPBE": 2.49, "range": "1.12 eV, 67% of their mean size (0.07 eV without RPBE)", "signs": "agree"}, "rates": {"about": "By transition-state theory, at kT/h over the highest in free energy of the top and the two sides, with no tunnelling, diffusion or count of equivalent paths. Where two fragments meet, a constant is per site, and is to be multiplied by both coverages. The adsorbate's atoms vibrate harmonically on a rigid slab, with imaginary modes and those under 50 cm⁻¹ raised to that, which understates the entropy of what is loosely bound. They leave out the layer's own vibrations and the entropy of its arrangements. The products apart have no energy here, so no rise to them is counted.", "°C": [200, 300, 400], "forward": {"rev-vdW-DF2_zero_point_change_to_the_top_eV": -0.03, "rev-vdW-DF2_prefactor_over_the_top_at_300_°C_per_s": "4.9e+12", "log10_rate_constant_per_s": {"rev-vdW-DF2": [11.7, 11.9, 12.1], "r²SCAN+rVV10": [12.3, 12.4, 12.5], "optB88-vdW": [11.5, 11.7, 11.9], "RPBE": [10.8, 11.2, 11.4], "range": [1.5, 1.2, 1.1], "range_without_RPBE": [0.8, 0.7, 0.6]}}, "from_the_gas": {"about": "Of an ideal gas that is trapped at every collision, and then either leaves or takes this step, on 15 sites a nm². It assumes a free way to where the path begins, which may be a ready hole in the layer, so the real chance may be orders of magnitude lower.", "collisions_per_site_and_s_at_10_Pa": [5100.0, 4700.0, 4300.0], "log10_chance_per_collision_if_the_way_in_is_free": {"rev-vdW-DF2": [0.0, 0.0, 0.0], "r²SCAN+rVV10": [0.0, 0.0, 0.0], "optB88-vdW": [0.0, 0.0, 0.0], "RPBE": [-4.2, -5.0, -5.5], "range": [4.2, 5.0, 5.5], "range_without_RPBE": [0.0, 0.0, 0.0]}}}, "in_rev-vdW-DF2": {"apart": {"MoHCp(CO)3*": "Mo to 3 Mo; C to 3 Mo (×2); O to 2 Mo (×2); C to 2 Mo; O to 1 Mo; H to 1 Mo"}, "along_the_path": {"before": {"eV_against_the_top_on_the_structures_mesh": 0.0, "parting_Mo1–O15_Å": 2.42, "bonded": "Mo to 3 Mo; C to 3 Mo (×3); O to 2 Mo (×2); H to 1 Mo"}, "top": {"eV_against_the_top_on_the_structures_mesh": 0.0, "parting_Mo1–O15_Å": 2.6, "bonded": "Mo to 3 Mo; C to 3 Mo (×3); O to 2 Mo (×2); H to 1 Mo"}, "after": {"eV_against_the_top_on_the_structures_mesh": -0.7, "parting_Mo1–O15_Å": 3.96, "bonded": "Mo to 4 Mo; C to 3 Mo (×2); O to 2 Mo (×2); C to 1 Mo; H to 2 Mo"}}, "at_the_top": {"bonds_to_the_slab_Å": {"Mo1–Mo(s)": [2.87, 2.91, 2.97], "C12–Mo(s)": [2.17, 2.3, 2.32], "O13–Mo(s)": [2.12, 2.35], "C14–Mo(s)": [2.11, 2.2, 2.28], "C16–Mo(s)": [2.16, 2.3, 2.3], "O17–Mo(s)": [2.12, 2.35], "H18–Mo(s)": [1.86]}, "own_bonds_Å": {"Mo1–C2": 2.36, "Mo1–C4": 2.37, "C2–C4": 1.42, "Mo1–C6": 2.34, "C4–C6": 1.43, "Mo1–C8": 2.33, "C6–C8": 1.42, "Mo1–C10": 2.32, "C2–C10": 1.43, "C8–C10": 1.43, "Mo1–C12": 1.99, "C12–O13": 1.34, "C14–O15": 1.23, "Mo1–C16": 2.03, "C16–O17": 1.35, "Mo1–H18": 1.98}, "bader_charge_e": -2.27, "bader_charges_e": {"Mo1": 1.36, "C2": -0.09, "C4": -0.1, "C6": -0.12, "C8": -0.1, "C10": -0.11, "C12": -0.16, "O13": -1.07, "C14": 0.23, "O15": -1.09, "C16": -0.19, "O17": -1.05}, "work_function_eV": {"the_layer_alone": 6.41, "with_it": 5.77}, "wavenumbers_cm-1": "62 75 81 108 142 152 159 179 214 228 258 297 317 338 350 359 370 380 424 434 476 509 516 570 587 589 640 819 822 839 871 880 897 938 950 998 1012 1053 1059 1098 1117 1147 1249 1348 1359 1388 1412 1424 1463 3137 3149 3159 3162 3177", "to_the_nearest_spectators_Å": ["H11–O(l) 2.17", "H9–O(l) 2.45", "C14–C(l) 2.50"], "structure_Å": "Mo1 0.00 0.00 2.20; C2 1.37 0.24 4.11; H3 2.34 0.73 4.05; C4 0.13 0.87 4.40; H5 -0.02 1.93 4.56; C6 -0.90 -0.12 4.36; H7 -1.97 0.05 4.50; C8 -0.29 -1.37 4.06; H9 -0.80 -2.33 3.97; C10 1.11 -1.14 3.89; H11 1.85 -1.90 3.65; C12 0.10 -1.78 1.30; O13 0.54 -3.01 1.55; C14 -0.94 2.67 1.28; O15 -1.26 2.26 2.40; C16 1.72 0.57 1.30; O17 3.04 0.52 1.56; H18 -1.81 0.13 1.42; Mo(s) -1.44 -0.84 -0.13; Mo(s) 1.26 -0.84 -0.28; Mo(s) 0.40 1.72 -0.18; Mo(s) -0.56 -3.40 -0.22; Mo(s) 2.13 -3.44 -0.12; Mo(s) -2.37 1.69 -0.20; Mo(s) -0.55 4.28 -0.03; Mo(s) 3.06 1.72 -0.18; Mo(s) 3.99 -0.81 -0.13; O(l) 3.71 -2.38 2.66; O(l) -2.97 -2.36 2.83; C(l) -0.80 5.11 1.81"}}, "doubts": ["The barrier to getting through the layer from the gas has no estimate here, and may be what limits this step.", "Some of these results are doubtful; see the notes after them."], "notes_on_the_results": {"doubts": ["In rev-vdW-DF2 1 of 4 starts of MoHCp(CO)3* on the clean face didn't stay as they were. The lowest of those became MoCp(CO)3* + H*, 1.11 eV below the given state, which may be short-lived.", "On PET-MAD 49 of 112 starts of MoHCp(CO)3* on the clean face broke up, so it may split as it lands. Its state is only the lowest that stayed whole.", "On a rigid slab the saddle has no imaginary mode, so its lowest one is left out of the rates."]}, "run_times": ["a search for a fragment's layers with the learned potential PET-MAD (166 atoms): 9,360 s on 16 vCPUs (AMD EPYC).", "anneals by molecular dynamics, and relaxations with a learned potential, and not DFT (132 atoms): 78 s on one shared H100.", "relaxations with a learned potential, and not DFT (132 atoms): 2 s on one shared H100.", "rev-vdW-DF2 relaxation of a slab in our DFT code, 4 runs (132 atoms): 332 to 587 s each on 16 vCPUs (AMD EPYC, Intel Xeon).", "rev-vdW-DF2 single point on a slab in our DFT code, with a search for lower electronic states, 3 runs (132 atoms): 94 to 720 s each on 16 vCPUs (AMD EPYC).", "a search for a fragment's poses with the learned potential PET-MAD (118 atoms): 1,747 s on 16 vCPUs (AMD EPYC).", "a search for a step's saddles with the learned potential PET-MAD, 2 runs (118 to 150 atoms): 1,671 to 5,232 s each on 16 vCPUs (AMD EPYC, Intel Xeon).", "a search for a fragment's poses among spectators with the learned potential PET-MAD (150 atoms): 2,906 s on 16 vCPUs (AMD EPYC).", "rev-vdW-DF2 search for a saddle and its ends in our DFT code, with the learned potential PET-MAD choosing the steps (150 atoms): 2,619 s on 16 vCPUs (Intel Xeon).", "r²SCAN+rVV10 single point on a slab in our DFT code, with a search for lower electronic states, 2 runs (132 to 150 atoms): 402 to 538 s each on 16 vCPUs (AMD EPYC, Intel Xeon).", "optB88-vdW single point on a slab in our DFT code, with a search for lower electronic states, 2 runs (132 to 150 atoms): 175 to 554 s each on 16 vCPUs (Intel Xeon).", "RPBE single point on a slab in our DFT code, with a search for lower electronic states, 2 runs (132 to 150 atoms): 113 to 252 s each on 16 vCPUs (AMD EPYC, Intel Xeon).", "a run of our DFT code that needed more memory (150 atoms): 460 s on 16 vCPUs (Intel Xeon).", "rev-vdW-DF2 single point on a slab in our DFT code, with a search for lower electronic states (150 atoms): 378 s on 32 vCPUs (AMD EPYC).", "rev-vdW-DF2 force constants of an adsorbate by finite differences in our DFT code, 3 runs (150 atoms): 1,271 to 2,777 s each on 16 vCPUs (AMD EPYC, Intel Xeon)."]}